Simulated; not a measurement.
{"formula": "K2NaCu2Cl6", "space_group": "C2/m", "property": "magnetic ground state among collinear orders", "method": {"name": "r²SCAN+U+rVV10 (U = 3 eV on Cu)", "program": "dft", "known_error": "It can choose the wrong order, or give one to a crystal that really has none, and on three antiferromagnets of divalent Cu in our tests, r²SCAN with a U made the strongest coupling 1.3 to 1.9 times the measured one. Its competing phases and elements may have used any of our builds. Put on one zero, their energies agreed within 0.13 meV per atom in nine of ten, but about one magnetic run in fifty ended in another state."}, "notes": ["The moments are spins alone, and a site's is that within a sphere whose radius is about 0.4 of its atom's shortest bond.", "A label such as Cl1 counts that element's sites, in the structure's order."], "caution": "Some of these results are doubtful; see the notes after them.", "structure": {"cell": {"a": 12.481, "b": 6.951, "c": 7.424, "beta": 118.34}, "sites": [["K", "4i", 0.2236, 0, 0.7003], ["Na", "2a", 0, 0, 0], ["Cu", "4i", 0.4459, 0, 0.2808], ["Cl", "4i", 0.248, 0, 0.1363], ["Cl", "8j", 0.0623, 0.2503, 0.3172]], "relaxed_in": "r²SCAN+U+rVV10 (U = 3 eV on Cu)", "starting_structure": "a calculated one from the Alexandria database"}, "values": {"magnetic_order": "ferromagnetic", "kind_of_order_is_decided_in_this_method": false, "net_moment_μB_per_formula_unit": 1.0, "magnetisation_T": 0.041, "site_moments_μB": {"Cu": 0.3, "Cl1": 0.03, "Cl2": 0.06}, "spin_polarisation_at_fermi_level_percent": -100, "whole_band_gap_of_the_insulating_spin_eV": 4.37, "list_of_orders": [{"order": "spins opposed in all of the Cu–Cu pairs at 2.87 Å, all at 4.95 Å and none at 5.83 Å", "energy_meV_per_magnetic_atom": -0.5}, {"order": "spins opposed in all of the Cu–Cu pairs at 2.87 Å, none at 4.95 Å and all at 5.83 Å", "energy_meV_per_magnetic_atom": -0.5}, {"order": "spins opposed in all of the Cu–Cu pairs at 2.87 Å, all at 4.95 Å and all at 5.83 Å", "energy_meV_per_magnetic_atom": 0.0}, {"order": "parallel spins", "energy_meV_per_magnetic_atom": 0}]}, "ground_state": {"method": "r²SCAN+U+rVV10", "program": "dft", "energy_above_hull_meV_per_atom": 74}, "notes_on_the_results": {"notes": ["By their coarse meshes of k-points, the list's energies can be several meV off.", "The polarisation is averaged over about 0.1 eV, and is negative since it favours the minority spin.", "The magnetic order is undecided, since the lowest states are too close to rank with confidence. One of them has opposed spins and no net moment, and the values are for another.", "This is the lowest state found from 14 collinear starts. The list's distances and energies, per Cu, are from rougher runs with fewer k-points, on the structure relaxed from parallel spins. With the full k-points, and relaxed only where that promised a gain, the best other state lies 1.3 meV per Cu higher. The list leaves out further states, from +0.1 up.", "The electrons with a U may settle in several states, and this is the lowest that a search found in this cell.", "The ground state's Fermi level lies about 0.2 eV above a gap of about 0.5 eV, with 1 electron between them for every 11 atoms, and about 0.3 eV below a gap of about 3.4 eV, with 1 hole between them for every 11 atoms. It is a half-metal, with its gap in the majority spin.", "The crystal comes out as a metal with its U, which suits insulators: a U favours moments, and an order of charges or orbitals that would open a gap can be missed."]}}